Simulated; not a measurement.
{"formula": "SrAu4ZnAl2", "space_group": "R-3m", "property": "electric field gradients and quadrupole couplings", "method": {"name": "r²SCAN", "program": "dft", "known_error": "These runs use's own PAW data, which differ from the ground state's."}, "notes": ["The gradients are for atoms at rest. Vzz is the tensor's principal value of largest size. A coupling is the size of eQVzz/h, for the isotope's tabulated quadrupole moment Q (Stone, IAEA, INDC(NDS)-0833, 2021). A site's number counts its element's sites in the structure's order.", "Spin–orbit coupling is left out, which can move the gradients at and beside Au. In our tests it moved some heavy elements' by next to nothing, and Bi's in Bi₂Se₃ by over half."], "caution": "Some of these results are doubtful; see the notes after them.", "values": {"sites": {"Sr": {"Vzz_1e21_V_per_m2": -0.41, "asymmetry": 0.0, "isotope": "87Sr", "quadrupole_coupling_size_MHz": 3.03, "highest_NQR_line_MHz": 0.504}, "Au1": {"Vzz_1e21_V_per_m2": 4.2, "asymmetry": 0.0, "Vzz_axis": "along c (towards a neighbouring Al)", "isotope": "197Au", "quadrupole_coupling_size_MHz": 55.5, "highest_NQR_line_MHz": 27.8}, "Au2": {"Vzz_1e21_V_per_m2": 4.9, "asymmetry": 0.0, "Vzz_axis": "along c (towards a neighbouring Zn)", "isotope": "197Au", "quadrupole_coupling_size_MHz": 64.8, "highest_NQR_line_MHz": 32.4}, "Zn": {"Vzz_1e21_V_per_m2": 2.09, "asymmetry": 0.0, "isotope": "67Zn", "quadrupole_coupling_size_MHz": 6.17, "highest_NQR_line_MHz": 1.85}, "Al": {"Vzz_1e21_V_per_m2": 1.39, "asymmetry": 0.0, "isotope": "27Al", "quadrupole_coupling_size_MHz": 4.91, "highest_NQR_line_MHz": 1.47}}}, "structure": {"cell": {"a": 4.392, "c": 28.364}, "sites": [["Sr", "3a", 0, 0, 0], ["Au", "6c", 0, 0, 0.1363], ["Au", "6c", 0, 0, 0.4059], ["Zn", "3b", 0, 0, 0.5], ["Al", "6c", 0, 0, 0.2377]], "relaxed_in": "r²SCAN", "starting_structure": "a calculated one from the Alexandria database"}, "ground_state": {"method": "r²SCAN", "program": "dft", "energy_above_hull_meV_per_atom": 97, "magnetic_order": "none"}, "notes_on_the_results": {"notes": ["At Au1, a coarser mesh of k-points changes the gradient by 15%.", "By Löwdin's projections in the DFT code, Au1's d orbitals hold 9.69 electrons, and dxy + dx²−y² − (dxz + dyz)/2 − dz² is 0.00, with z along the axis of Vzz; Au2's d orbitals hold 9.65 electrons, and dxy + dx²−y² − (dxz + dyz)/2 − dz² is −0.06, with z along the axis of Vzz. These counts move charge from anions to cations, so they compare only between sites with like neighbours, and to about 0.03 electron. A positive imbalance makes Vzz more positive, but uneven p orbitals, which aren't counted, often outweigh it.", "The gradient at Au1 and Au2 is less sure than the known error says. Those of linear gold(I) were 11 to 38% too small, and those of square-planar gold(III) up to 1.9 mm/s off, most of all where the measured one is near zero.", "At Sr, Zn and Al, a coarser mesh of k-points may change the gradient by up to a quarter, or by 0.04 × 10²¹ V/m² where it is small."]}, "run_times": {"this_property": ["r²SCAN single point with electric field gradients (8 atoms, 2,700 k-points): 56 s on 4 vCPUs (Intel Xeon).", "r²SCAN single point with electric field gradients on a coarser k-mesh as a check (8 atoms, 1,350 k-points): 49 s on 4 vCPUs (Intel Xeon).", "r²SCAN single point (8 atoms, 722 k-points): 38 s on 4 vCPUs (Intel Xeon).", "Together these used 9.5 vCPU-minutes."]}}